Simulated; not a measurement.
{"property": "how strain changes a hop's barrier", "host": "zinc-blende InP", "formula": "InP", "defect": "an interstitial Sn", "symbol": "Sn_i", "method": "Plane-wave PAW DFT, in a supercell of 256 sites with one k-point away from Γ, Gaussian smearing of 0.01 eV and no symmetry, at 0 K and without vibrations, dispersion or spin–orbit coupling. The starts are the lowest form and the highest saddle of the lowest path for long-range travel that a search with elastic bands had found in r²SCAN, without strain and with an older build. r²SCAN relaxed the atoms to 0.005 eV/Å without strain, and to 0.01 at each strain of the series. The saddle, to twice those forces, came from a minimum-mode search that tested its curvature and order once but not its ends, and was mostly followed by relaxations across that mode and our own Newton steps along it. HSE06 and PBEsol each moved the atoms again, without strain. Each method has its own lattice and elastic constants, and its cutoff's middle is 450 eV in r²SCAN, 390 eV in HSE06 and 390 eV in PBEsol. Each relaxed cell was searched for lower electronic states. A strained one starts from the unstrained structure and magnetic order, so another form may come lower under strain. Dipoles come from the stress less the perfect supercell's, averaged over the defect's own symmetry. Charged formation energies have Kumagai and Oba's correction, with r²SCAN's static permittivity and its slope in the strain. Their dipoles take the band edge's own slope, in place of the program's estimated offset. A barrier is a plain difference of energies.", "known_error": "This kind missed its check against measurements. The main methods missed five measured migration volumes, all small, by 93% of their mean size on average. Only one was in a host with a gap, germanium, where r²SCAN has the right sign but over twice the size. No saddle's anisotropy was checked. A migration volume can depend on the supercell's size, mostly in oxides and Ge. In r²SCAN a larger supercell changed 13 of 77 migration volumes by over 10% and 0.5 Å³, with a median of 19% among those. Ten of them were among the 32 in oxides, and two among the five in Ge.", "definitions": "Strain and stress are positive in tension. The conventional cell's a lies along x and its b in the plane of x and y, and tensors are listed as xx, yy, zz, yz, xz and xy. The elastic dipole is minus the formation energy's slope in the strain, with the atoms' chemical potentials fixed. The relaxation volume is that energy's slope in the pressure, where 1 Å³ is 6.24 meV/GPa. It's the crystal's change of volume at a fixed number of sites. An atom's listed neighbours are only its nearest, and may leave out bonds that are over about a tenth longer. A charged defect's values depend on where its electrons go, and have the Fermi level tied to the valence band's top unless they name the conduction band. Where a strain splits either edge, dipoles and slopes take its mean. The barrier is the saddle's energy over the lowest form's, which needn't lie beside it, and leaves out the defect's formation. The migration dipole is the saddle's less the mean over the lowest form's orientations, and a positive migration volume means that pressure raises the barrier. Under biaxial strain the crystal is a film on the named plane with a free face, and under uniaxial stress a bar along the named direction with free sides, both by linear elasticity. Slopes are for the printed orientation under each equivalent plane or direction. The series takes at each sign the one that lowers the energy most, as if the defect could turn, and does so for the form and the saddle separately, so it gives the easiest copy of this hop, which needn't be enough for long-range travel. The barrier's slopes hold only while a strain splits the lowest form's orientations by less than kT.", "notes": ["Another form lay within 0.15 eV of the lowest, and could fall below it under strain.", "This charge needn't be the stable one at a given Fermi level."], "host_crystal": {"space_group": "F-43m", "a_b_c_Å": {"r²SCAN": [5.907, 5.907, 5.907], "HSE06": [5.902, 5.902, 5.902], "PBEsol": [5.878, 5.878, 5.878]}, "volume_per_atom_Å3": {"r²SCAN": 25.76, "HSE06": 25.7, "PBEsol": 25.39}, "bulk_modulus_GPa": {"r²SCAN": 68, "HSE06": 69, "PBEsol": 67}, "elastic_constants_in_r²SCAN_GPa": {"C11": 98, "C12": 53, "C44": 46}, "band_gap_eV": {"r²SCAN": 1.03, "HSE06": 1.36, "PBEsol": 0.57}, "gap_under_pressure_meV_per_GPa": {"r²SCAN": 85.5, "HSE06": 88.5, "PBEsol": 80.2}}, "lowest_form": {"charge": 2, "net_spin_μB": 0, "structure_in_r²SCAN": {"point_group_within_0.04_Å": "-43m", "in_words": "One Sn lies between the sites, with 4 P at 2.65 Å and 6 In at 3.16 Å.", "nearest_atoms_Å": ["Sn 0.00 0.00 0.00", "P -1.53 -1.53 1.53", "P 1.53 1.53 1.53", "P 1.53 -1.53 -1.53", "P -1.53 1.53 -1.53", "In 0.00 0.00 3.16", "In 0.00 0.00 -3.16", "In 0.00 -3.16 0.00", "In 3.16 0.00 0.00", "In -3.16 0.00 0.00", "In 0.00 3.16 0.00"]}, "Bader_charges_and_volumes_in_r²SCAN": "Sn +0.72 e and 21.0 Å³; the perfect host's In +0.98 e and 21.6 Å³; the perfect host's P -0.98 e and 30.0 Å³", "elastic_dipole_eV": {"r²SCAN": [15.4, 15.4, 15.4, 0.0, 0.0, 0.0], "HSE06": [15.4, 15.4, 15.4, 0.0, 0.0, 0.0], "PBEsol": [14.8, 14.8, 14.8, 0.0, 0.0, 0.0]}, "relaxation_volume_Å3": {"r²SCAN": 36.1, "HSE06": 35.6, "PBEsol": 35.6}, "relaxation_volume_with_the_Fermi_level_at_the_conduction_band_Å3": {"r²SCAN": 63.5, "HSE06": 64.0, "PBEsol": 61.3}}, "saddle": {"charge": 2, "net_spin_μB": 0, "structure_in_r²SCAN": {"point_group_within_0.04_Å": "1", "in_words": "One Sn lies between the sites, with 1 P at 2.43 Å, 1 P at 2.78 Å and 2 In at 2.85 to 2.95 Å. One P lies between the sites, with 1 Sn at 2.43 Å and 3 In at 2.58 to 2.74 Å. A site of P, which in the perfect crystal has 4 neighbours at a mean 2.56 Å, is empty, with 2 In at 2.70 to 2.80 Å, 1 In at 3.14 Å and 1 In at 3.40 Å from its middle. The host's other largest moves are In by 0.85 Å, In by 0.72 Å, P by 0.45 Å and P by 0.35 Å.", "nearest_atoms_Å": ["P -0.35 0.91 0.67", "Sn -0.05 -1.15 -0.58", "In 1.91 1.82 1.50", "In -1.26 1.93 -1.59", "In -1.42 -1.22 2.02", "P -2.37 -2.60 -0.11", "In 2.30 -1.75 -2.09", "P 0.42 -2.94 -3.31", "P -2.84 0.41 3.18"]}, "Bader_charges_and_volumes_in_r²SCAN": "Sn +0.60 e and 26.9 Å³; P -0.96 e and 28.3 Å³", "elastic_dipole_eV": {"r²SCAN": [12.6, 15.3, 17.2, 5.8, -4.2, -4.8], "HSE06": [12.5, 15.0, 17.0, 5.6, -4.4, -5.0], "PBEsol": [11.8, 13.7, 15.6, 4.7, -3.8, -4.0]}, "relaxation_volume_Å3": {"r²SCAN": 35.2, "HSE06": 34.3, "PBEsol": 32.9}, "relaxation_volume_with_the_Fermi_level_at_the_conduction_band_Å3": {"r²SCAN": 62.6, "HSE06": 62.7, "PBEsol": 58.6}}, "hop": {"largest_moves_between_its_ends": "Sn by (-1.5, 1.5, -1.5) Å", "barrier_eV": {"r²SCAN": 0.94, "HSE06": 0.96, "PBEsol": 0.97}, "migration_dipole_eV": {"r²SCAN": [-2.8, -0.1, 1.8, 5.8, -4.2, -4.8], "HSE06": [-2.9, -0.4, 1.7, 5.6, -4.4, -5.0], "PBEsol": [-3.0, -1.1, 0.8, 4.7, -3.8, -4.0]}, "migration_volume_Å3": {"r²SCAN": -0.8, "HSE06": -1.3, "PBEsol": -2.7}, "slopes_of_the_barrier": {"meV_per_%_of_biaxial_strain": {"(0 0 1)": {"r²SCAN": 49, "HSE06": 51, "PBEsol": 50}, "(0 1 0)": {"r²SCAN": 9, "HSE06": 8, "PBEsol": 10}, "(1 0 0)": {"r²SCAN": -48, "HSE06": -43, "PBEsol": -30}}, "meV_per_%_of_strain_under_uniaxial_stress": {"[1 1 0]": {"r²SCAN": 72, "HSE06": 75, "PBEsol": 65}, "[1 -1 0]": {"r²SCAN": -24, "HSE06": -25, "PBEsol": -16}, "[1 0 -1]": {"r²SCAN": -38, "HSE06": -41, "PBEsol": -34}, "[0 1 1]": {"r²SCAN": -82, "HSE06": -78, "PBEsol": -62}, "[0 1 -1]": {"r²SCAN": 34, "HSE06": 36, "PBEsol": 33}, "[1 0 1]": {"r²SCAN": 47, "HSE06": 48, "PBEsol": 44}}}, "classical_rates_with_an_assumed_prefactor_of_1e13_per_s": {"at_400_°C": {"log10_of_hops_per_s": {"r²SCAN": 6.0, "HSE06": 5.8, "PBEsol": 5.8}, "factor_at_1_GPa_of_pressure": {"r²SCAN": 1.1, "HSE06": 1.1, "PBEsol": 1.3}, "range_of_the_methods_in_decades": 0.2}}}, "agreement_of_the_methods": "Each of the defect's volumes and slopes has 3 methods. Of the 14 that aren't close to zero, they agree on every sign, and their range is a median 11% of the largest size.", "series_in_r²SCAN": {"hydrostatic_pressure": {"volume_change_%": [-1.5, 0.0, 1.5], "pressure_GPa": [1.06, 0.0, -0.99], "lowest_form": {"mean_distance_from_Sn_to_its_4_nearest_P_Å": [2.647, 2.654, 2.662]}, "saddle": {"mean_distance_from_Sn_to_its_1_nearest_P_Å": [2.424, 2.427, 2.432]}, "barrier_eV": [0.931, 0.938, 0.942]}, "biaxial_strain_on_(0 0 1)_unless_another_is_named": {"strain_%": [-2.0, -1.0, 0.0, 1.0, 2.0], "stress_GPa": [-1.98, -0.96, 0.0, 0.9, 1.75], "volume_change_per_unit_strain": 0.91, "lowest_form": {"mean_distance_from_Sn_to_its_4_nearest_P_Å": [2.645, 2.649, 2.654, 2.659, 2.664]}, "saddle": {"plane": ["(0 0 1)", "(0 0 1)", null, "(1 0 0)", "(1 0 0)"], "mean_distance_from_Sn_to_its_1_nearest_P_Å": [2.424, 2.425, 2.427, 2.433, 2.441]}, "barrier_eV": [0.832, 0.887, 0.938, 0.891, 0.844]}, "uniaxial_stress_along_[1 1 0]_unless_another_is_named": {"strain_%": [-1.0, 0.0, 1.0], "stress_GPa": [-0.94, 0.0, 0.91], "volume_change_per_unit_strain": 0.45, "lowest_form": {"mean_distance_from_Sn_to_its_4_nearest_P_Å": [2.652, 2.654, 2.657]}, "saddle": {"direction": ["[1 1 0]", null, "[0 1 1]"], "mean_distance_from_Sn_to_its_1_nearest_P_Å": [2.424, 2.427, 2.432]}, "barrier_eV": [0.865, 0.938, 0.858]}}, "run_times": ["r²SCAN relaxation and search for lower states of the perfect supercell, in the DFT code (256 atoms): 167 s on 32 vCPUs (AMD EPYC).", "r²SCAN relaxation and search for lower states, in the DFT code (257 atoms): 188 s on 32 vCPUs (AMD EPYC).", "r²SCAN relaxations and searches for lower states under strain of the perfect supercell, in the DFT code, 5 runs (256 atoms): 262 to 556 s each on 32 vCPUs (AMD EPYC).", "r²SCAN relaxations and searches for lower states under strain, in the DFT code (257 atoms): 1,908 s on 32 vCPUs (Intel Xeon).", "r²SCAN saddle search and search for lower states, in the DFT code (257 atoms): 847 s on 32 vCPUs (AMD EPYC).", "r²SCAN saddle searches and searches for lower states under strain, in the DFT code (257 atoms): 1,587 s on 32 vCPUs (AMD EPYC).", "HSE06 relaxation and search for lower states of the perfect supercell, in the DFT code (256 atoms): 72 s on one H200.", "HSE06 relaxation and search for lower states, in the DFT code (257 atoms): 2,822 s on 32 vCPUs (AMD EPYC).", "HSE06 saddle search and search for lower states, in the DFT code (257 atoms): 4,385 s on 32 vCPUs (AMD EPYC 9755).", "PBEsol relaxation and search for lower states of the perfect supercell, in the DFT code (256 atoms): 129 s on 32 vCPUs (AMD EPYC).", "PBEsol relaxation and search for lower states, in the DFT code (257 atoms): 269 s on 32 vCPUs (AMD EPYC 9755).", "PBEsol saddle search and search for lower states, in the DFT code (257 atoms): 415 s on 32 vCPUs (AMD EPYC 9755)."]}